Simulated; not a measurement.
{"material": "amorphous Si₈₂Mg₁₈ oxynitride with 66% N", "family": "silicate glasses and oxynitrides", "design": {"base": "Si", "second": "Mg", "second_percent": 18, "third": null, "third_percent": 0, "fourth": null, "fourth_percent": 0, "nitrogen": 66}, "nominal_atomic_percent": {"Mg": 7.6, "N": 38.13, "O": 19.64, "Si": 34.62}, "method": "One cell of this glass, which learned potentials quenched from the melt and DFT then relaxed. One cell's values scatter about the glass's. Springs kept the hot anions from pairing. So fast a quench leaves more disorder than a real glass has, and the composition may really crystallise or unmix. VASP then calculated the cells in r²SCAN+rVV10 at one k-point, without spin. A cell counts as relaxed if no force is over 0.15 eV/Å. A learned potential proposes how the ions follow a strain or a field, and directions in which it slides are pinned. That can leave one cell's modulus a fifth too high. The moduli are Voigt's averages, an upper bound. Neighbours are counted within 1.32 times the cation's usual distance to its three nearest anions, and their means are over the cations. The mean bond length averages each kind of bond's median. The formation energy is from the elements' crystals and molecules, whose runs had their own cutoff and k-meshes, with no correction. The electrons' responses are plain r²SCAN's. The spectrum is of independent electrons on a finer mesh, with the empty bands raised by HSE06's shift. Tauc's line is fitted where α is 30,000 to 200,000 per cm, and no gap is given where it ends well below the cells' lowest transitions. The index is at 633 nm, from ε∞ in a finite field, with that spectrum's dispersion.", "check_against_measurements": {"summary": "Against measurements on dense films and bulk glasses of oxides and oxynitrides, this method's mean error, and its root-mean-square error in a change, were: density 1% low and 5% (45 cases); Young's modulus 18% low and 21% (29 cases); index 1% high and 3% (34 cases); dielectric constant κ 3% low and 37% (76 cases); Tauc gap 13% low and 23% (31 cases, and 1 with no value). Over amorphous materials of all sorts, they were 1% high and 2% for 50 bond lengths, and 1% high and 13% for 53 coordination numbers. No formation energy or thermal conductivity was compared.", "properties": {"density": {"bar": "met", "least_change_taken_as_resolved": "12%"}, "Young's modulus": {"bar": "missed, with an error in a change of 21% (23% among films), against a bar of 11% and 64% for predicting no change", "least_change_taken_as_resolved": "26%"}, "refractive index": {"bar": "missed, with an error in a change of 4.1% among films, against a bar of 3.5% and 19% for predicting no change", "least_change_taken_as_resolved": "7%"}, "dielectric constant κ": {"bar": "missed, with an error in a change of 37% (45% among films), against a bar of 15% and 90% for predicting no change", "least_change_taken_as_resolved": "45%"}, "Tauc gap": {"bar": "missed, with an error in a change of 23%, against a bar of 9% and 39% for predicting no change", "least_change_taken_as_resolved": "26%"}, "mean bond length": {"bar": "missed, with an error in a change of 2.7% among films, against a bar of 2% and 22% for predicting no change", "least_change_taken_as_resolved": "4%"}, "mean coordination number": {"bar": "missed, with an error in a change of 13% (15% among films), against a bar of 10% and 69% for predicting no change", "least_change_taken_as_resolved": "17%"}}}, "atoms_in_the_cell": {"Mg": 8, "N": 38, "O": 19, "Si": 34}, "density_g_per_cm3": 2.989, "youngs_modulus_gpa": 197.475, "mean_coordination": 4.286, "mean_bond_length_angstrom": 1.818, "formation_energy_ev_per_atom": -1.678, "bulk_modulus_gpa": 131.026, "shear_modulus_gpa": 79.065, "failures": [], "structure_from_the_learned_potential": {"cubic_cell_side_angstrom": 10.347, "positions_angstrom": {"Mg": [[7.664, 8.18, 3.442], [8.508, 1.077, 8.31], [5.359, 6.162, 7.646], [4.899, 4.025, 2.528], [2.521, 4.624, 7.797], [9.936, 4.492, 9.789], [7.978, 6.535, 0.973], [6.022, 0.92, 7.012]], "N": [[2.253, 8.973, 8.591], [9.444, 7.429, 4.659], [2.37, 0.704, 6.713], [9.9, 4.805, 5.987], [0.449, 0.865, 2.516], [4.722, 1.542, 0.398], [0.145, 0.638, 8.415], [0.415, 5.894, 3.421], [0.674, 9.474, 0.452], [4.099, 4.4, 0.464], [8.147, 0.485, 3.866], [8.39, 5.587, 8.857], [8.084, 4.78, 3.839], [6.754, 4.935, 6.472], [1.356, 7.325, 6.695], [3.731, 7.061, 1.457], [3.72, 5.709, 6.495], [9.275, 8.006, 2.056], [0.759, 3.459, 8.022], [0.252, 2.659, 0.275], [3.842, 8.569, 6.206], [2.763, 6.227, 9.096], [8.895, 7.844, 7.127], [5.489, 0.343, 5.143], [0.039, 9.73, 5.707], [3.033, 6.596, 4.279], [6.846, 0.379, 9.075], [8.351, 8.284, 9.841], [7.845, 10.345, 6.577], [6.618, 4.416, 1.438], [4.412, 0.355, 8.166], [9.955, 1.815, 5.988], [9.277, 4.976, 1.313], [6.042, 2.785, 4.37], [2.311, 1.344, 9.401], [5.445, 9.019, 10.292], [2.778, 2.412, 1.567], [1.557, 8.436, 2.97]], "O": [[0.223, 7.058, 9.139], [5.661, 0.794, 2.52], [0.685, 3.484, 2.792], [8.422, 3.083, 7.746], [5.735, 6.415, 10.093], [5.461, 5.339, 4.165], [3.577, 3.141, 8.666], [6.532, 8.261, 5.257], [6.504, 7.524, 1.965], [3.557, 3.787, 4.392], [6.175, 4.184, 8.909], [6.466, 8.216, 7.877], [4.414, 8.656, 3.55], [8.56, 0.088, 1.148], [1.574, 5.367, 1.008], [4.288, 2.387, 6.486], [3.017, 10.154, 1.75], [8.428, 2.494, 2.256], [3.589, 1.432, 3.725]], "Si": [[5.29, 7.61, 0.898], [5.004, 9.099, 5.0], [8.105, 4.102, 2.183], [10.215, 8.054, 6.06], [1.426, 9.857, 1.997], [5.759, 4.74, 0.054], [9.921, 3.385, 6.758], [7.508, 4.49, 7.906], [6.432, 1.095, 3.922], [1.375, 10.171, 9.418], [8.996, 0.457, 5.402], [9.004, 7.115, 8.651], [3.022, 5.81, 0.38], [5.259, 0.335, 9.739], [3.249, 9.678, 7.375], [4.342, 2.328, 4.845], [0.09, 7.534, 3.191], [3.987, 1.136, 2.073], [3.351, 1.713, 7.792], [9.514, 5.544, 4.59], [7.479, 8.677, 6.622], [3.16, 7.707, 2.986], [3.963, 5.289, 4.861], [2.871, 7.127, 5.916], [9.037, 1.011, 2.415], [0.684, 0.641, 6.686], [0.813, 2.185, 9.147], [6.721, 4.426, 4.859], [3.494, 2.663, 0.005], [6.877, 9.041, 9.323], [0.435, 4.917, 2.094], [9.351, 9.049, 0.742], [1.085, 2.322, 1.743], [1.683, 7.352, 8.467]]}}, "structure_relaxed_by_dft": {"cubic_cell_side_angstrom": 10.333, "positions_angstrom": {"Mg": [[7.646, 8.146, 3.442], [8.509, 1.075, 8.301], [5.333, 6.102, 7.674], [4.869, 4.007, 2.522], [2.497, 4.619, 7.777], [9.928, 4.487, 9.774], [7.958, 6.534, 0.973], [6.027, 0.927, 7.015]], "N": [[2.267, 8.965, 8.582], [9.417, 7.42, 4.652], [2.379, 0.712, 6.708], [9.863, 4.81, 5.99], [0.443, 0.862, 2.517], [4.723, 1.555, 0.412], [0.161, 0.634, 8.403], [0.418, 5.886, 3.418], [0.672, 9.458, 0.454], [4.084, 4.402, 0.471], [8.141, 0.481, 3.858], [8.387, 5.568, 8.847], [8.079, 4.767, 3.83], [6.736, 4.922, 6.458], [1.355, 7.312, 6.689], [3.717, 7.061, 1.452], [3.711, 5.687, 6.483], [9.254, 7.997, 2.059], [0.755, 3.447, 8.006], [0.262, 2.666, 0.277], [3.84, 8.56, 6.192], [2.77, 6.219, 9.077], [8.879, 7.83, 7.117], [5.46, 0.374, 5.141], [0.046, 9.714, 5.698], [3.029, 6.578, 4.263], [6.848, 0.383, 9.069], [8.341, 8.264, 9.83], [7.838, 10.331, 6.568], [6.601, 4.403, 1.438], [4.412, 0.373, 8.164], [9.951, 1.812, 5.972], [9.261, 4.978, 1.308], [6.047, 2.776, 4.357], [2.32, 1.355, 9.396], [5.44, 9.015, 10.286], [2.771, 2.405, 1.569], [1.55, 8.428, 2.974]], "O": [[0.227, 7.064, 9.125], [5.654, 0.762, 2.52], [0.667, 3.481, 2.799], [8.409, 3.07, 7.732], [5.732, 6.412, 10.083], [5.456, 5.335, 4.152], [3.559, 3.161, 8.66], [6.52, 8.27, 5.236], [6.491, 7.509, 1.974], [3.571, 3.765, 4.362], [6.16, 4.192, 8.891], [6.453, 8.21, 7.868], [4.396, 8.659, 3.541], [8.546, 0.089, 1.141], [1.568, 5.36, 0.997], [4.272, 2.409, 6.476], [3.017, 10.125, 1.73], [8.404, 2.489, 2.239], [3.568, 1.409, 3.714]], "Si": [[5.279, 7.609, 0.903], [4.99, 9.102, 4.989], [8.09, 4.098, 2.174], [10.202, 8.036, 6.05], [1.426, 9.843, 1.996], [5.744, 4.733, 0.06], [9.901, 3.379, 6.745], [7.501, 4.484, 7.886], [6.436, 1.09, 3.911], [1.388, 10.155, 9.416], [8.991, 0.452, 5.395], [8.993, 7.101, 8.636], [3.019, 5.807, 0.378], [5.268, 0.347, 9.74], [3.262, 9.673, 7.364], [4.348, 2.292, 4.834], [0.084, 7.524, 3.188], [3.983, 1.125, 2.069], [3.354, 1.727, 7.782], [9.496, 5.54, 4.58], [7.465, 8.666, 6.611], [3.149, 7.701, 2.983], [3.955, 5.271, 4.849], [2.873, 7.11, 5.904], [9.024, 1.013, 2.408], [0.698, 0.64, 6.67], [0.812, 2.178, 9.136], [6.713, 4.417, 4.843], [3.478, 2.658, 0.009], [6.872, 9.029, 9.317], [0.431, 4.914, 2.09], [9.336, 9.034, 0.743], [1.083, 2.322, 1.755], [1.69, 7.348, 8.456]]}}, "run_times": ["melt and quench on the learned potential PET-MAD-S 1.6 (with VASP's single points, to correct its pressure), 5 runs (99 to 100 atoms): 4,943 to 6,001 s each on 4 vCPUs (AMD EPYC).", "r²SCAN+rVV10 relaxation in VASP, 6 runs (99 to 100 atoms): 221 to 415 s each on 16 vCPUs (AMD EPYC, Intel Xeon).", "r²SCAN response to a field in VASP, 4 runs (99 to 100 atoms): 470 to 863 s each on 16 vCPUs (AMD EPYC, Intel Xeon).", "r²SCAN+rVV10 force constants in VASP, 4 runs (99 to 100 atoms): 440 to 625 s each on 16 vCPUs (AMD EPYC, Intel Xeon).", "r²SCAN+rVV10 elastic constants in VASP, 6 runs (99 to 100 atoms): 422 to 994 s each on 16 vCPUs (AMD EPYC, Intel Xeon).", "HSE06 levels in VASP, 4 runs (99 to 100 atoms): 86 to 169 s each on 16 vCPUs (AMD EPYC, Intel Xeon).", "r²SCAN optical spectrum in VASP, 4 runs (99 to 100 atoms): 332 to 573 s each on 16 vCPUs (AMD EPYC, Intel Xeon).", "melt and quench on the learned potential PET-MAD-S 1.6 (100 atoms): 3,911 s on 4 vCPUs (Intel Xeon)."]}